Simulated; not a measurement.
{"formula": "C14H20N6NiS4", "space_group": "P-1", "property": "refractive index and optical absorption", "method": {"name": "r²SCAN+rVV10 by independent particles, moved to HSE06's gap, without excitons, local fields, phonons or spin–orbit coupling", "program": "dft", "known_error": "In our tests on three crystals of molecules or rare-gas atoms the refractive index was 6 to 9% too high, partly because their relaxed cells are denser than the measured ones."}, "notes": ["The onsets rest on HSE06's gap, which is too narrow in such crystals, and leave out excitons, which lower a real edge and so take back much of that error, or reverse it. In our two tests, that gap lay 0.3 and 0.4 eV above the measured edge of absorption.", "Coordinates of k are in the reciprocal axes of the conventional cell."], "caution": "Some of these results are doubtful; see the notes after them.", "structure": {"cell": {"a": 7.312, "b": 8.394, "c": 9.994, "alpha": 65.17, "beta": 64.55, "gamma": 85.38}, "sites": [["Ni", "1a", 0, 0, 0], ["C", "2i", 0.0513, 0.7038, 0.7111], ["C", "2i", 0.0619, 0.8285, 0.7682], ["C", "2i", 0.1655, 0.9953, 0.6629], ["C", "2i", 0.2699, 0.0508, 0.4923], ["C", "2i", 0.3294, 0.8344, 0.228], ["C", "2i", 0.377, 0.5219, 0.3071], ["C", "2i", 0.3967, 0.7057, 0.0334], ["N", "2i", 0.0398, 0.599, 0.6666], ["N", "2i", 0.2995, 0.6734, 0.2089], ["N", "2i", 0.3576, 0.1021, 0.3509], ["H", "2i", 0.1454, 0.6394, 0.2539], ["H", "2i", 0.2469, 0.806, 0.3569], ["H", "2i", 0.2703, 0.9425, 0.156], ["H", "2i", 0.293, 0.4964, 0.4356], ["H", "2i", 0.3535, 0.4066, 0.2906], ["H", "2i", 0.3417, 0.8209, 0.9651], ["H", "2i", 0.353, 0.5906, 0.0249], ["H", "2i", 0.4918, 0.865, 0.1867], ["H", "2i", 0.4387, 0.2717, 1.0122], ["H", "2i", 0.461, 0.4419, 0.7367], ["S", "2i", 0.0615, 0.2333, 0.0222], ["S", "2i", 0.1719, 0.1458, 0.7383]], "relaxed_in": "r²SCAN+rVV10", "starting_structure": "a measured one from the Crystallography Open Database"}, "values": {"refractive_index_at_long_wavelengths": 1.9, "electronic_permittivity": 3.6, "refractive_index_at_589_nm": 2.06, "refractive_index_at_589_nm_by_polarisation": {"at 20° from a": 1.59, "at 20° from c": 2.2, "at 36° from b": 2.31}, "birefringence_at_long_wavelengths": 0.492, "birefringence_at_589_nm": 0.719, "abbe_number": null, "onset_of_direct_absorption_at_1_per_μm_eV": 2.38, "onset_above_band_gap_eV": 0.29, "onset_of_direct_absorption_at_10_per_μm_eV": 2.52, "direct_absorption_at_589_nm_per_μm": 0, "efficiency_of_an_ideal_solar_cell_0.5_μm_thick_by_direct_absorption_percent": 10.7}, "ground_state": {"method": "r²SCAN+rVV10", "program": "dft", "energy_above_hull_meV_per_atom": 240, "magnetic_order": "none"}, "notes_on_the_results": {"notes": ["Every transition is moved up by 0.95 eV, which makes the least direct gap 2.22 eV, as in HSE06. The band gap in HSE06 is 2.09 eV, and without phonons nothing is absorbed between the two.", "The transition across r²SCAN+rVV10's least direct gap, at the zone-boundary point k = (0, 0, 0.5), is forbidden or nearly so: its Kane energy 2|p|²/m is under 0.01 eV. The first transition at that point whose mean Kane energy is 1 eV or more lies 1.53 eV higher.", "Some polarisation reaches 1 per μm at 2.25 eV, but from 2.83 to 3.32 eV none does, and only at 4.59 eV do they all. The first polarisation lies at 15° from b and the last at 17° from a, 73° apart. In between, the strongest absorption falls back to 0.00 per μm, at 2.95 eV.", "Up to 9 eV, the mean ε₂, smoothed by 0.1 eV, has 7 peaks, of which the lowest in energy and the most prominent are 1.8 at 2.6 eV, 3.4 at 3.8 eV, 4.5 at 4.6 eV and 3.4 at 7.7 eV.", "The mean index rises by 0.1708 from 656 to 486 nm, for an Abbe number of 6.2, which doesn't count, since the crystal absorbs at or near those wavelengths.", "Sunlight (AM1.5G) offers 12.6 mA/cm² above the band gap of 2.09 eV, of which a film 500 nm thick on a mirror, with no reflection at its front, absorbs 6.5 by direct transitions. With only the radiative loss of a perfect absorber with that gap, a film's efficiency would be 10.7%.", "A weaker band lies below the main absorption, and the onset at 1 per μm may be either's.", "The remaining notes are on the crystal's structure and ground state.", "Its volume ends 6% smaller than in the measured structure from which it began. The calculation leaves out thermal and zero-point expansion.", "In our tests on crystals of molecules, so narrow a gap in r²SCAN+rVV10 was typically 40 to 50% narrower than HSE06's."]}, "run_times": {"this_property": ["HSE06 single point with band energies (45 atoms, 36 k-points, bands at 6 k-points): 37 s on 32 vCPUs (AMD EPYC).", "r²SCAN+rVV10 single point with independent-particle optics (45 atoms, 36 k-points, 195 bands, k·p interpolation between the k-points): 32 s on 16 vCPUs (AMD EPYC).", "r²SCAN+rVV10 single point with independent-particle optics (45 atoms, 36 k-points, 1 k-point for the optics, 60 empty bands): 22 s on 16 vCPUs (AMD EPYC).", "Together these used 34 vCPU-minutes."]}}